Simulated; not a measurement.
{"material": "amorphous ZrO₂", "defect": "Au in place of Zr", "method": "These results are calculated by density functional theory, in the hybrid HSE06 unless a key names another functional. The film is modelled by 6 periodic cells, with no surface, which were chosen from 12 for a low energy and a wide gap. First the learned potential PET-MAD-S 1.6 quenched them from the melt at about 70 K/ps, with springs to keep hot anions from pairing. r²SCAN then aged each by keeping whichever of over 100 local disturbances lowered it, and r²SCAN+rVV10 relaxed it to zero stress. Plain r²SCAN then relaxed its atoms once more. Each site is a random Zr atom of a cell. The film only relaxes about the defect, and isn't melted or annealed with it, so an impurity that was there during growth may be bonded otherwise. Our plane-wave PAW DFT code relaxed each charge at fixed volume and spin, first in r²SCAN (500 eV) from distorted starts and from the neighbouring charges' structures, and then in HSE06 (450 eV) from the best of those, at Γ. Spin–orbit coupling and zero-point motion are left out. Charged cells have Kumagai and Oba's correction, and vertical levels that of Gake et al., both in our own code, with the film's dielectric constants from perturbation theory in r²SCAN, at Γ in one to three of its cells.", "known_error": "In our tests, mostly on vacancies, H and main-group guests in oxides and nitrides, a site's thermodynamic level in HSE06 moved by 0.05 eV in VASP at the same structures (root mean square), by 0.2 in a cell four times as large, and by 0.2 with 60% more starts, which moved a mean of six sites by 0.1. Most hardly moved, and a few by 1 eV or more. Those starts moved HSE06's vertical levels by 0.4 eV, and formation energies in both HSE06 and r²SCAN by 0.2, apart from two sites in Si₃N₄. Where we compared them, HSE06's gaps of such cells lay from about 1.5 eV under measured ones (SiO₂ and AlN) to about 1 over (Nb₂O₅), so whether a level near an edge is in a real film's gap isn't settled.", "check_against_measurements": "In HSE06, eleven vertical levels in amorphous oxides were 0.9 eV from measured absorption, photoemission and detrapping energies (root mean square), which misses our bar of 0.6, though an absorption also has the attraction that these leave out. The error in a change was 1.2 eV, against 2.1 for predicting none. HSE06's thermodynamic levels in two silicate glasses failed against redox potentials in melts: under 80% of pairs were in order, and changes were worse than predicting none. A melt compensates each charge and these cells don't, and the errors follow the defect's charge, by about 1 eV for each unit.", "definitions": "A level is the Fermi level at which two relaxed charges are equal in energy, whatever barrier lies between them. A vertical level keeps the atoms of its first charge, and has no attraction between electron and hole. Each method's edges are its own highest filled and lowest empty levels of the same cell with nothing added. They can be tail states, and they and the film's own traps can lie on the miscoordinated atoms that a fast quench leaves. U is the level at which a charge gains an electron less that at which it loses one. It is given only at sites where every carrier is on or beside the defect, and the spin on the Au changes in both steps with no bond between anions made or broken, so its mean needn't be the difference of the mean levels. A carrier counts as spread if under about half of it lies in a sphere of 15 atoms' volume. So small a cell can't hold a shallow, hydrogen-like state. A state with no unpaired electron is spin-restricted. Each method has its own state of each charge, which is the lowest that it found, except that one with a spread carrier has to be 0.7 eV lower to count, and one with a carrier trapped elsewhere 0.5 eV. Charges that weren't tried can be lower, as the film itself can trap further carriers. A bond is any contact within 0.45 Å of the covalent radii's sum that no third atom bridges at over 80°. Formation energies have the Fermi level at the method's own valence edge, and exchange atoms with fcc Au and ω-Zr. They leave out what the glass itself gained, where undoing the defect shows a gain. If the Au held all the change, its formal valence would be the charge plus 4. An atom's spin or share is that in its Voronoi cell.", "charges_tried": ["0", "−1", "−2", "−3"], "site": "3 of 6", "place_angstrom": [1.57, 9.12, 7.35], "bonds_of_the_Zr_that_was_there_in_r2scan": "O at 2.04, O at 2.07, O at 2.10, O at 2.11, O at 2.14, O at 2.20 Å", "the_host_cells_atoms_by_number_of_bonds_in_r2scan": {"O": {"2": 2, "3": 44, "4": 26}, "Zr": {"5": 1, "6": 14, "7": 17, "8": 4}}, "structure_before_relaxing_made_from_the_r2scan_host": {"lattice_angstrom": [[10.934, -0.122, 0.162], [-0.114, 11.28, 0.072], [0.161, 0.07, 10.862]], "positions_angstrom": {"O1": [3.13, 9.31, 3.2], "O2": [2.6, 5.38, 9.8], "O3": [5.47, 4.79, 5.38], "O4": [10.8, 6.61, 10.31], "O5": [4.55, 7.03, 3.26], "O6": [2.62, 10.76, 8.12], "O7": [4.6, 0.75, 9.43], "O8": [3.43, 4.46, 2.07], "O9": [6.38, 7.21, 7.99], "O10": [10.29, 1.44, 11.53], "O11": [7.09, 6.42, 3.68], "O12": [6.81, 1.28, 4.74], "O13": [9.45, -0.11, 6.65], "O14": [0.7, 9.49, 3.93], "O15": [7.52, 9.7, 7.96], "O16": [8.4, 7.69, 9.93], "O17": [2.09, 2.19, 8.44], "O18": [2.09, 0.56, 2.9], "O19": [9.95, 2.79, 7.47], "O20": [8.09, 10.7, 4.19], "O21": [4.83, 9.09, 8.9], "O22": [7.8, 10.85, 10.19], "O23": [1.36, 7.56, 6.01], "O24": [4.35, 2.72, 0.36], "O25": [3.5, 4.63, 7.32], "O26": [9.49, 7.07, 3.08], "O27": [10.01, 9.75, 10.71], "O28": [7.24, 2.45, 10.12], "O29": [2.85, 8.97, 0.73], "O30": [9.56, 6.37, 6.43], "O31": [8.59, 5.69, 1.14], "O32": [11.3, 3.45, 9.98], "O33": [6.01, 9.33, 2.89], "O34": [0.92, 5.54, 1.14], "O35": [10.4, 11.09, 2.65], "O36": [4.42, 11.37, 4.52], "O37": [10.81, 5.21, 4.39], "O38": [1.76, 3.09, 3.58], "O39": [4.76, 0.81, 1.92], "O40": [8.69, 3.93, 5.16], "O41": [4.44, 7.04, 6.27], "O42": [0.84, 10.7, 6.16], "O43": [-0.87, 3.77, 2.12], "O44": [10.79, 1.36, 4.8], "O45": [3.03, 5.32, 4.55], "O46": [4.48, 3.01, 3.83], "O47": [6.97, 3.86, 3.37], "O48": [7.43, 1.69, 7.17], "O49": [7.08, 4.29, 7.31], "O50": [3.61, 6.7, 0.73], "O51": [1.58, 7.08, 3.39], "O52": [0.49, 8.33, 1.2], "O53": [8.52, -2.15, 1.88], "O54": [2.6, 1.38, 5.91], "O55": [9.32, 8.7, 5.12], "O56": [7.27, 0.68, 1.59], "O57": [3.28, 9.25, 5.98], "O58": [-0.09, 0.63, 8.6], "O59": [2.0, -0.06, 10.96], "O60": [5.85, 5.12, 1.22], "O61": [8.75, 4.98, 9.45], "O62": [4.89, 2.57, 6.55], "O63": [2.16, 8.43, 9.18], "O64": [5.61, 5.13, 9.49], "O65": [1.75, 2.48, 11.95], "O66": [5.15, 10.12, 0.27], "O67": [11.18, 5.35, 8.0], "O68": [6.61, 9.12, 5.47], "O69": [5.36, 10.92, 7.0], "O70": [6.27, 7.72, 11.27], "O71": [10.48, 8.63, 8.12], "O72": [1.26, 3.57, 6.27], "Zr73": [6.75, 3.14, 5.47], "Zr74": [9.7, 6.71, 8.46], "Zr75": [10.09, 10.6, 4.74], "Zr76": [8.11, 3.04, 8.47], "Zr77": [9.52, 7.8, 0.93], "Zr78": [0.22, 1.96, 2.57], "Zr79": [1.01, 1.56, 10.16], "Zr80": [1.61, 5.07, 3.0], "Zr81": [6.15, 0.06, 3.25], "Zr82": [8.96, -0.27, 1.03], "Zr83": [0.53, 1.47, 6.7], "Zr84": [10.26, 4.59, 0.39], "Zr85": [1.49, 9.95, 1.99], "Zr86": [1.77, 4.26, 8.33], "Zr87": [3.31, 3.48, 5.48], "Zr88": [4.24, 4.82, 10.97], "Zr89": [5.41, 5.53, 7.36], "Zr90": [6.99, 5.89, -0.26], "Zr91": [7.69, 8.39, 3.82], "Zr92": [8.64, 5.02, 3.35], "Zr93": [4.13, 0.97, 7.46], "Zr94": [3.44, 10.21, 9.93], "Zr95": [5.26, 5.06, 3.3], "Zr96": [5.36, 8.72, 6.94], "Zr97": [4.59, 8.38, 1.72], "Zr98": [3.38, 2.28, 2.22], "Zr99": [1.96, 7.23, 10.82], "Zr100": [10.34, 4.45, 6.24], "Zr101": [7.32, 11.15, 6.26], "Zr102": [2.62, 10.86, 4.73], "Zr103": [10.79, 7.36, 4.73], "Zr104": [9.37, 10.25, 8.75], "Zr105": [3.12, 7.51, 4.69], "Zr106": [6.62, 9.15, 9.83], "Zr107": [5.93, 1.19, 10.98], "Au108": [1.57, 9.12, 7.35]}}, "gap_in_hse06_ev": 5.15, "gap_in_r2scan_ev": 3.99, "levels": [{"charges": "0/−1", "above_valence_edge_in_hse06_ev": 0.69, "below_conduction_edge_in_hse06_ev": 4.46, "above_valence_edge_in_r2scan_ev": 0.22}, {"charges": "−1/−2", "above_valence_edge_in_hse06_ev": 2.85, "below_conduction_edge_in_hse06_ev": 2.3, "above_valence_edge_in_r2scan_ev": 2.15}, {"charges": "−2/−3", "above_valence_edge_in_hse06_ev": 2.1, "below_conduction_edge_in_hse06_ev": 3.05, "above_valence_edge_in_r2scan_ev": 1.35}, {"charges": "−1/−3", "above_valence_edge_in_hse06_ev": 2.47, "below_conduction_edge_in_hse06_ev": 2.67, "above_valence_edge_in_r2scan_ev": 1.75}], "vertical_levels": [{"from_charge": "0", "to_charge": "−1", "above_valence_edge_in_hse06_ev": 2.29, "below_conduction_edge_in_hse06_ev": 2.85}, {"from_charge": "−1", "to_charge": "−2", "above_valence_edge_in_hse06_ev": 4.22, "below_conduction_edge_in_hse06_ev": 0.93}, {"from_charge": "−2", "to_charge": "−1", "above_valence_edge_in_hse06_ev": 1.5, "below_conduction_edge_in_hse06_ev": 3.64}, {"from_charge": "−2", "to_charge": "−3", "above_valence_edge_in_hse06_ev": 4.5, "below_conduction_edge_in_hse06_ev": 0.65}, {"from_charge": "−3", "to_charge": "−2", "above_valence_edge_in_hse06_ev": 1.05, "below_conduction_edge_in_hse06_ev": 4.09}], "u_by_charge_in_hse06_ev": {"−1": 2.16, "−2": -0.75}, "states_in_hse06": [{"charge": "0", "unpaired_electrons": 1, "carriers": "on or beside the defect", "lowest_of_the_charges_tried_at_fermi_levels": "below 0.69 eV", "formation_energy_in_r2scan_ev": 12.55, "bonds_of_the_added_Au": "O at 1.97, O at 2.03, O at 2.04, O at 2.04, O at 2.26, O at 2.41 Å", "atoms_with_most_spin": [{"atom": "O57", "spin": 0.37, "from_the_added_atom_angstrom": 2.3, "bonds": "Zr at 2.15, Zr at 2.20, Au at 2.26, Zr at 2.31 Å"}, {"atom": "Au108", "spin": 0.36}, {"atom": "O71", "spin": 0.11, "from_the_added_atom_angstrom": 2.4, "bonds": "Zr at 1.99, Zr at 2.00, Au at 2.41 Å"}], "other_minima": [{"uncorrected_energy_over_this_in_hse06_ev": -0.44, "unpaired_electrons": 1, "carriers": "some trapped elsewhere in the film"}, {"uncorrected_energy_over_this_in_hse06_ev": -0.16, "unpaired_electrons": 1, "carriers": "some trapped elsewhere in the film"}, {"uncorrected_energy_over_this_in_hse06_ev": 0.49, "unpaired_electrons": 1}, {"uncorrected_energy_over_this_in_hse06_ev": 0.68, "unpaired_electrons": 3, "carriers": "some trapped elsewhere in the film"}, {"uncorrected_energy_over_this_in_hse06_ev": 1.33, "unpaired_electrons": 3}, {"uncorrected_energy_over_this_in_hse06_ev": 1.4, "unpaired_electrons": 3}], "unpaired_electrons_tried_in_either_method": [1, 3], "starts": {"HSE06": 7, "r²SCAN": 19}, "largest_force_ev_per_angstrom": 0.034, "relaxed_positions_of_atoms_that_moved_over_0.15_angstrom": {"O6": [2.46, 10.83, 8.21], "O57": [3.42, 9.32, 5.91], "Au108": [1.67, 9.25, 7.34]}}, {"charge": "−1", "unpaired_electrons": 0, "carriers": "on or beside the defect", "lowest_of_the_charges_tried_at_fermi_levels": "above 0.69 eV and below 2.47 eV", "formation_energy_in_r2scan_ev": 12.77, "correction_included_in_hse06_ev": 0.06, "bonds_of_the_added_Au": "O at 1.93, O at 1.96, O at 2.00, O at 2.01 Å", "unpaired_electrons_tried_in_either_method": [0, 2], "starts": {"HSE06": 1, "r²SCAN": 15}, "largest_force_ev_per_angstrom": 0.024, "relaxed_positions_of_atoms_that_moved_over_0.15_angstrom": {"O6": [2.79, 10.69, 8.02], "O23": [1.38, 7.36, 5.86], "O57": [3.5, 9.22, 5.76], "O63": [2.0, 8.59, 9.3], "Au108": [1.23, 9.57, 7.79]}}, {"charge": "−2", "unpaired_electrons": 1, "carriers": "on or beside the defect", "formation_energy_in_r2scan_ev": 14.93, "correction_included_in_hse06_ev": 0.27, "bonds_of_the_added_Au": "O at 2.07, O at 2.11, O at 2.13, O at 2.19 Å", "atoms_with_most_spin": [{"atom": "Au108", "spin": 0.54}, {"atom": "O63", "spin": 0.13, "from_the_added_atom_angstrom": 2.1, "bonds": "Zr at 1.98, Au at 2.11, Zr at 2.22 Å"}, {"atom": "O6", "spin": 0.12, "from_the_added_atom_angstrom": 2.1, "bonds": "Zr at 2.04, Zr at 2.06, Au at 2.07 Å"}], "other_minima": [{"uncorrected_energy_over_this_in_hse06_ev": 0.09, "unpaired_electrons": 1}], "unpaired_electrons_tried_in_either_method": [1], "starts": {"HSE06": 2, "r²SCAN": 12}, "largest_force_ev_per_angstrom": 0.024, "relaxed_positions_of_atoms_that_moved_over_0.15_angstrom": {"O23": [1.38, 7.37, 5.85], "O42": [0.82, 10.85, 6.05], "O57": [3.51, 9.22, 5.78], "O71": [10.18, 8.56, 8.11], "Au108": [1.22, 9.46, 7.7]}}, {"charge": "−3", "unpaired_electrons": 0, "carriers": "on or beside the defect", "lowest_of_the_charges_tried_at_fermi_levels": "above 2.47 eV", "formation_energy_in_r2scan_ev": 16.28, "correction_included_in_hse06_ev": 0.6, "bonds_of_the_added_Au": "O at 1.96, O at 1.98 Å", "unpaired_electrons_tried_in_either_method": [0, 2], "starts": {"HSE06": 1, "r²SCAN": 14}, "largest_force_ev_per_angstrom": 0.04, "relaxed_positions_of_atoms_that_moved_over_0.15_angstrom": {"O6": [2.65, 10.93, 8.17], "O23": [1.44, 7.19, 5.78], "O36": [4.35, 11.49, 4.41], "O42": [0.8, 10.96, 5.93], "O44": [10.65, 1.47, 4.72], "O57": [3.47, 9.22, 5.78], "O63": [2.18, 8.48, 9.43], "O71": [10.12, 8.63, 8.12], "Au108": [1.79, 7.83, 7.62]}}]}